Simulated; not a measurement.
{"formula": "CoFe(PO4)F", "space_group": "Cc", "property": "magnetic ground state among collinear orders", "method": {"name": "r²SCAN+U (U = 2.3 eV on Co and 2.5 eV on Fe)", "program": "dft", "known_error": "On oxides and halides with a U in our tests, it told rightly whether a magnet has a net moment or is an antiferromagnet in 158 of 184, missed measured ordered moments by 0.3 μB on average, and gave an order to 10 of 11 that really have none. Its competing phases and elements may have used any of our builds. Put on one zero, their energies agreed within 0.13 meV per atom in nine of ten, but about one magnetic run in fifty ended in another state."}, "notes": ["The moments are spins alone, and a site's is that within a sphere whose radius is about 0.4 of its atom's shortest bond.", "A label such as Co1 counts that element's sites, in the structure's order.", "In our tests on oxides, the gap in r²SCAN with a U missed measured ones by 0.5 eV on average, and was about as often too wide as too narrow."], "caution": "Some of these results are doubtful; see the notes after them.", "structure": {"cell": {"a": 13.023, "b": 6.443, "c": 9.833, "beta": 118.68}, "sites": [["Co", "4a", 0, 0.0957, 0], ["Co", "4a", 0.0961, 0.2654, 0.3512], ["Fe", "4a", 0.2131, 0.2796, 0.8613], ["Fe", "4a", 0.3157, 0.1071, 0.2171], ["P", "4a", 0.3281, 0.3999, 0.6644], ["P", "4a", 0.4805, 0.087, 0.0517], ["O", "4a", 0.0202, 0.2222, 0.494], ["O", "4a", 0.0734, 0.4676, 0.7174], ["O", "4a", 0.2319, 0.4563, 0.4997], ["O", "4a", 0.2841, 0.2135, 0.721], ["O", "4a", 0.3497, 0.4215, 0.2792], ["O", "4a", 0.364, 0.1357, 0.0508], ["O", "4a", 0.4414, 0.3451, 0.6609], ["O", "4a", 0.464, 0.0937, 0.4407], ["F", "4a", 0.1291, 0.0799, 0.933], ["F", "4a", 0.1618, 0.1259, 0.2208]], "relaxed_in": "r²SCAN+U (U = 2.3 eV on Co and 2.5 eV on Fe)", "starting_structure": "a calculated one from the Materials Project"}, "values": {"magnetic_order": "antiferromagnetic", "kind_of_order_is_decided_in_this_method": true, "net_moment_μB_per_formula_unit": 0.0, "site_moments_μB": {"Co1": [2.64, -2.64], "Co2": [2.64, -2.64], "Fe1": [3.43, -3.43], "Fe2": [3.43, -3.43], "O2": [0.05, -0.05], "O3": [0.05, -0.05], "O5": [0.05, -0.05], "O6": [0.05, -0.05], "O7": [0.04, -0.04], "O8": [0.05, -0.05], "F1": [0.03, -0.03]}, "list_of_orders": [{"order": "spins opposed in none of the Co1–Co2 pairs at 3.25 Å, all of the Co1–Fe2 pairs at 3.28 Å, none of the Co2–Fe1 pairs at 3.28 Å, all of the Co1–Co2 pairs at 3.30 Å, all of the Co2–Fe2 pairs at 3.82 Å and all of the Co1–Fe1 pairs at 3.82 Å", "energy_meV_per_magnetic_atom": -7.9}, {"order": "spins opposed in none of the Co1–Co2 pairs at 3.25 Å, none of the Co1–Fe2 pairs at 3.28 Å, half of the Co2–Fe1 pairs at 3.28 Å, half of the Co1–Co2 pairs at 3.30 Å, all of the Co2–Fe2 pairs at 3.82 Å and all of the Co1–Fe1 pairs at 3.82 Å", "energy_meV_per_magnetic_atom": -7.8}, {"order": "the ground state's order (spins opposed in none of the Co1–Co2 pairs at 3.25 Å, none of the Co1–Fe2 pairs at 3.28 Å, none of the Co2–Fe1 pairs at 3.28 Å, all of the Co1–Co2 pairs at 3.30 Å, all of the Co2–Fe2 pairs at 3.82 Å and all of the Co1–Fe1 pairs at 3.82 Å)", "energy_meV_per_magnetic_atom": -7.6}, {"order": "spins opposed in all of the Co1–Co2 pairs at 3.25 Å, none of the Co1–Fe2 pairs at 3.28 Å, none of the Co2–Fe1 pairs at 3.28 Å, all of the Co1–Co2 pairs at 3.30 Å, all of the Co2–Fe2 pairs at 3.82 Å and all of the Co1–Fe1 pairs at 3.82 Å", "energy_meV_per_magnetic_atom": -7.2}, {"order": "Co opposed to Fe (spins opposed in none of the Co1–Co2 pairs at 3.25 Å, all of the Co1–Fe2 pairs at 3.28 Å, all of the Co2–Fe1 pairs at 3.28 Å, none of the Co1–Co2 pairs at 3.30 Å, all of the Co2–Fe2 pairs at 3.82 Å and all of the Co1–Fe1 pairs at 3.82 Å)", "energy_meV_per_magnetic_atom": -5.7}, {"order": "parallel spins", "energy_meV_per_magnetic_atom": 0}]}, "ground_state": {"method": "r²SCAN+U", "program": "dft", "energy_above_hull_meV_per_atom": 2}, "notes_on_the_results": {"notes": ["By their coarse meshes of k-points, the list's energies can be several meV off.", "Spins are parallel out to 3.28 Å, and opposed in all of the Co1–Co2 pairs at 3.30 Å and in all of the Fe1–Fe2 pairs at 3.44 Å. The spins form alternating (001) layers, 1.2 to 1.9 Å apart.", "No state is clearly lower than this one, of those found from 71 collinear starts. The list's distances and energies, per Co or Fe atom, are from rougher runs with fewer k-points, on the structure relaxed from parallel spins. With the full k-points, and relaxed only where that promised a gain, this state lies 7.6 meV per Co or Fe atom below parallel spins. Relaxing this order promised next to no gain, so its structure is the one to which the parallel start relaxed. The list leaves out further states, from −6.9 up.", "The electrons with a U may settle in several states, and this is the lowest that a search found in this cell."]}}